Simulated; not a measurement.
{"formula": "TiNiAl5", "space_group": "P4/mmm", "property": "Bader charges", "method": {"name": "r²SCAN, with Bader's analysis of the density", "program": "our DFT code", "known_error": "In our tests on over 100 crystals, our DFT code's and VASP's mean charges of an element differed by 0.01 e in the median, and by about 0.3 e at most, in perchlorates, where our DFT code's match a calculation with all the electrons."}, "notes": ["Sites are numbered by element in the order of the structure's list, and are given only where an element's atoms differ by 0.05 e or more.", "A Bader charge is not an oxidation state: in a salt it's usually smaller, and in an alloy it also counts how the atoms share the space.", "Our own script averages the atoms' charges, and gives any maximum of the density on a bond between two like atoms of a non-metal or metalloid to those atoms.", "Electrons between the atoms, as in an electride, count as an atom's unless the density has a maximum there."], "structure": {"cell": {"a": 4.05, "c": 6.492}, "sites": [["Ti", "1a", 0, 0, 0], ["Ni", "1b", 0, 0, 0.5], ["Al", "1c", 0.5, 0.5, 0], ["Al", "4i", 0, 0.5, 0.2958]], "relaxed_in": "r²SCAN", "starting_structure": "a calculated one from the Alexandria database"}, "values": {"mean_charges_e": {"Ti": 0.96, "Ni": -3.7, "Al": 0.55}, "charges_of_unlike_sites_e": {"Al1": -0.34, "Al2": 0.77}, "mean_basin_volumes_Å3": {"Ti": 12.0, "Ni": 28.2, "Al": 13.3}}, "ground_state": {"method": "r²SCAN", "program": "our DFT code", "energy_above_hull_meV_per_atom": 34, "magnetic_order": "none"}, "run_times": {"this_property": ["Our DFT code, r²SCAN single point with Bader charges (7 atoms, 810 k-points): 24 s on 4 vCPUs (AMD EPYC)."]}}